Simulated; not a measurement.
{"formula": "FrK2Cu3P2", "space_group": "R-3m", "property": "refractive index and optical absorption", "method": {"name": "r²SCAN+rVV10 by independent particles, moved to HSE06's gap, without excitons, local fields, phonons or spin–orbit coupling", "program": "dft", "known_error": "In our tests on 54 crystals with direct gaps over 1.2 eV, it missed the refractive index measured below the gap by 3% on average, while Abbe numbers were about a quarter too high, and absorption near the edge was often only half the measured."}, "notes": ["The onsets share the error of HSE06's gap. In our tests on 80 compounds of Cu or Ag, HSE06 missed the measured gap by 0.35 eV on average, and was usually too narrow.", "Coordinates of k are in the reciprocal axes of the conventional cell.", "The remaining notes are on the crystal's structure and ground state.", "Nearly all the compounds of Fr from which the hull is built are copies of like elements' compounds, so a missing competing phase is likelier than usual.", "The gap in r²SCAN+rVV10 is typically 20 to 30% too narrow, by our tests."], "caution": "Some of these results are doubtful; see the notes after them.", "values": {"refractive_index_at_long_wavelengths": 2.62, "electronic_permittivity": 6.87, "refractive_index_at_589_nm": 3.21, "refractive_index_at_589_nm_by_polarisation": {"across c": 3.38, "along c": 2.84}, "birefringence_at_long_wavelengths": 0.161, "birefringence_at_589_nm": 0.539, "abbe_number": null, "onset_of_direct_absorption_at_1_per_μm_eV": 1.97, "onset_above_band_gap_eV": 0.05, "onset_of_direct_absorption_at_10_per_μm_eV": 2.44, "direct_absorption_at_589_nm_per_μm": 3.0, "efficiency_of_an_ideal_solar_cell_0.5_μm_thick_by_direct_absorption_percent": 22.6}, "structure": {"cell": {"a": 5.756, "c": 20.42}, "sites": [["Fr", "3a", 0, 0, 0], ["K", "6c", 0, 0, 0.4105], ["Cu", "9d", 0.5, 0, 0.5], ["P", "6c", 0, 0, 0.2397]], "relaxed_in": "r²SCAN+rVV10", "starting_structure": "a guess, made by putting other elements into another crystal's structure, with its cell estimated from like compounds, by learned potentials and a fit to DFT's volumes"}, "ground_state": {"method": "r²SCAN+rVV10", "program": "dft", "energy_above_hull_meV_per_atom": 0, "magnetic_order": "none"}, "notes_on_the_results": {"notes": ["Every transition is moved up by 0.65 eV, which makes the least direct gap 1.94 eV, as in HSE06. That is also its band gap, to within 0.02 eV.", "The transition across r²SCAN+rVV10's least direct gap, at the zone-boundary point k = (0, 0, 1.5), is allowed: its Kane energy 2|p|²/m is 1.80 eV, as a mean over polarisations (2.7 across c and 0.00 along c). That is summed over the 2 transitions within about 0.03 eV of the lowest.", "Some polarisation reaches 1 per μm at 1.96 eV, and at 2.24 eV all of them do, a spread of 0.29 eV. By axis, it is first reached at 1.96 eV across c and 2.24 eV along c.", "Up to 9 eV, the mean ε₂, smoothed by 0.1 eV, has peaks of 6.7 at 2.6 eV, 8.9 at 3.4 eV and 4.9 at 6.7 eV.", "Light of 589 nm lies above the direct gap, so the index there is the real part of a complex one, which we haven't tested and which can change fast with the wavelength. The mean index rises by 0.4439 from 656 to 486 nm, for an Abbe number of 5.0, which doesn't count, since the crystal absorbs at or near those wavelengths.", "Sunlight (AM1.5G) offers 16.3 mA/cm² above the band gap of 1.93 eV, of which a film 500 nm thick on a mirror, with no reflection at its front, absorbs 15.1. With only the radiative loss of a perfect absorber with that gap, a film's efficiency would be 22.6%."]}, "run_times": {"this_property": ["HSE06 single point with band energies (8 atoms, 108 k-points, bands at 3 k-points): 73 s on 16 vCPUs (Intel Xeon).", "r²SCAN+rVV10 single point with independent-particle optics, 2 runs (8 atoms, 108 k-points): 39 s (1 k-point for the optics, 13 empty bands) and 6.7 min (37 empty bands, k·p interpolation between the k-points) on 4 vCPUs (Intel Xeon).", "Together these used 49 vCPU-minutes."]}}